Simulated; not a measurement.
{"formula": "Be2(BO3)(OH)", "space_group": "Pbca", "property": "the electronic and static permittivities, Born charges and optical vibrations at Γ", "method": {"name": "the dielectric response, starting from the crystal as relaxed in revPBE+D3", "program": "our DFT code", "run_in": "revPBE+D3", "as_run": ["Our DFT code calculated the response to a field and the vibrations at Γ by perturbation theory in revPBE+D3, for the relaxed crystal."], "by_quantity": ["birefringence: revPBE+D3, of the electrons alone, at long wavelengths; in size", "refractive index: revPBE+D3, of the electrons alone, at long wavelengths"], "in_general": "Perturbation theory gives the electronic permittivity and, except in most magnets, the Born charges. Where it can't take the ground state's functional, another stands in. Harmonic vibrations give the ions' part. Against measurements, r²SCAN's electronic permittivity was typically 5% off (HSE06's 2%), at worst 31% high or 66% low, and the top frequency 3%. Across 120 crystals, r²SCAN's static permittivity was typically 4% off below 20, and 21% above. Our DFT code gives the electrons' response and force constants. A repeat uses VASP. Our own scripts take slopes where runs give only forces or Berry phases, impose symmetry and sum rules, find the modes, and apply Gonze and Lee's formulas."}, "notes": ["Our DFT code calculated the response to a field and the vibrations at Γ by perturbation theory in revPBE+D3, for the relaxed crystal."], "values": {"electronic_permittivity": 2.66, "static_permittivity": 4.9, "refractive_index": 1.63, "birefringence": 0.086, "lowest_optical_vibration_at_Γ_in_cm⁻¹": 84, "highest_vibration_at_Γ_without_the_longitudinal_shift_in_cm⁻¹": 3464, "highest_vibration_at_Γ_with_the_longitudinal_shift_in_cm⁻¹": 3464}, "structure": {"cell": {"a": 4.451, "b": 9.715, "c": 12.074}, "sites": [["Be", "8c", 0.2231, 0.2326, 0.0682], ["Be", "8c", 0.2409, -0.0045, 0.189], ["H", "8c", 0.0364, 0.1929, 0.7265], ["B", "8c", 0.2275, 0.1008, 0.3953], ["O", "8c", 0.0818, 0.5935, 0.1002], ["O", "8c", 0.1167, 0.6845, 0.4676], ["O", "8c", 0.1172, 0.5315, 0.3136], ["O", "8c", 0.2069, 0.1698, 0.6782]], "relaxed_in": "revPBE+D3", "starting_structure": "a calculated one from the Materials Project"}, "notes_on_the_results": {"notes": ["Electronic permittivity ε∞, with the ions held: 2.80 along a, 2.52 along b and 2.64 along c, with a mean of 2.66. Well below the gap and above the vibrations, the mean gives a refractive index of 1.630, and the birefringence is 0.086.", "Born charges in e, as means over directions, with their range over an element's sites: Be +1.85 to +1.86, H +0.55, B +2.05, O −1.63 to −1.46.", "Static permittivity, with the ions free and the cell held: 5.26 along a, 4.54 along b and 4.92 along c, with a mean of 4.90. Of the 2.25 that the ions add to the mean, 0.47 comes from the vibration at 749 cm⁻¹ (kinetic energy 69% Be, 18% O and 12% H) and 0.22 from that at 720 cm⁻¹ (64% Be and 34% O). The polar vibrations' mean frequency, weighted by what each adds and taken over inverse squares, is 689 cm⁻¹. That leaves out those under 286 cm⁻¹, which together add only 0.06.", "Optical vibrations at Γ, without the longitudinal shift, run from 84 to 3464 cm⁻¹, and number 189. The lowest one's kinetic energy is 73% O, 15% Be and 12% B, and the highest one's 94% H. With the field that a long polar wave brings, the highest frequency in any direction is 3464 cm⁻¹."]}, "run_times": {"this_calculation": ["Our DFT code, revPBE+D3 DFPT Γ-point phonons, permittivity and Born charges with their ground state (64 atoms, 20 k-points, further k-points of its own for the field's response): 85 s on 16 vCPUs (AMD EPYC)."]}}